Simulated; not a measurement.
{"formula": "Ca8PtSn2", "space_group": "C2/m", "property": "Bader charges", "method": {"name": "r²SCAN, with Bader's analysis of the density", "program": "our DFT code", "known_error": "In our tests on over 100 crystals, our DFT code's and VASP's mean charges of an element differed by 0.01 e in the median, and by about 0.3 e at most, in perchlorates, where our DFT code's match a calculation with all the electrons."}, "notes": ["Sites are numbered by element in the order of the structure's list, and are given only where an element's atoms differ by 0.05 e or more.", "A Bader charge is not an oxidation state: in a salt it's usually smaller, and in an alloy it also counts how the atoms share the space.", "Our own script averages the atoms' charges, and gives any maximum of the density on a bond between two like atoms of a non-metal or metalloid to those atoms.", "Electrons between the atoms, as in an electride, count as an atom's unless the density has a maximum there.", "The values leave out spin–orbit coupling."], "structure": {"cell": {"a": 18.846, "b": 5.312, "c": 7.197, "beta": 109.09}, "sites": [["Ca", "4i", 0.0952, 0, 0.4154], ["Ca", "4i", 0.1473, 0, 0.9405], ["Ca", "4i", 0.2941, 0, 0.7183], ["Ca", "4i", 0.4788, 0, 0.2045], ["Pt", "2a", 0, 0, 0], ["Sn", "4i", 0.3161, 0, 0.2949]], "relaxed_in": "r²SCAN", "starting_structure": "a calculated one from the Alexandria database"}, "values": {"mean_charges_e": {"Ca": 1.2, "Pt": -4.01, "Sn": -2.79}, "charges_of_unlike_sites_e": {"Ca1": 1.11, "Ca2": 1.25, "Ca3": 1.22, "Ca4": 1.21}, "mean_basin_volumes_Å3": {"Ca": 18.4, "Pt": 67.4, "Sn": 62.7}}, "ground_state": {"method": "r²SCAN", "program": "our DFT code", "energy_above_hull_meV_per_atom": 53, "magnetic_order": "none"}, "run_times": {"this_property": ["Our DFT code, r²SCAN single point with Bader charges (11 atoms, 315 k-points): 22 s on 16 vCPUs (AMD EPYC)."]}}